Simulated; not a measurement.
{"formula": "In4Bi3", "space_group": "R-3", "property": "Bader charges", "method": {"name": "r²SCAN+rVV10, with Bader's analysis of the density", "program": "our DFT code", "known_error": "In our tests on over 100 crystals, our DFT code's and VASP's mean charges of an element differed by 0.01 e in the median, and by about 0.3 e at most, in perchlorates, where our DFT code's match a calculation with all the electrons."}, "notes": ["A Bader charge is not an oxidation state: in a salt it's usually smaller, and in an alloy it also counts how the atoms share the space.", "Our own script averages the atoms' charges, and gives any maximum of the density on a bond between two like atoms of a non-metal or metalloid to those atoms.", "Electrons between the atoms, as in an electride, count as an atom's unless the density has a maximum there.", "The values leave out spin–orbit coupling."], "caution": "The crystal's structure or ground state is in some doubt; see the notes after the results.", "structure": {"cell": {"a": 12.979, "c": 8.515}, "sites": [["In", "3a", 0, 0, 0], ["In", "3b", 0, 0, 0.5], ["In", "18f", 0.08, 0.3149, 0.1384], ["Bi", "18f", 0.028, 0.1963, 0.7505]], "relaxed_in": "r²SCAN+rVV10", "starting_structure": "a calculated one from the Alexandria database"}, "values": {"mean_charges_e": {"In": 0.27, "Bi": -0.36}, "mean_basin_volumes_Å3": {"In": 26.4, "Bi": 33.9}}, "ground_state": {"method": "r²SCAN+rVV10", "program": "our DFT code", "energy_above_hull_meV_per_atom": 63, "magnetic_order": "none"}, "notes_on_the_results": {"notes": ["The remaining notes are on the crystal's structure and ground state.", "The crystal's relaxation moved far from the starting structure."]}, "run_times": {"this_property": ["Our DFT code, r²SCAN+rVV10 single point with Bader charges (14 atoms, 6×6×6 k-mesh): 11 s on 16 vCPUs (AMD EPYC)."]}}